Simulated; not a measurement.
{"formula": "ZrO2", "space_group": "P4_2/nmc", "property": "relaxed structure and ground state", "method": {"name": "revPBE", "program": "dft", "in_general": "The crystal is relaxed with density functional theory in a plane-wave PAW code, using revPBE, a GGA functional, with spin. DFT starts from a learned potential's guess (PET-MAD or PET-OMat) where that lies near the starting structure, and from the starting structure too where the guess goes far. A few collinear magnetic orders are tried wherever a moment survives, and the relaxation keeps the starting symmetry unless such an order lowers it. All this is at 0 K, for perfectly ordered crystals, without zero-point energy, spin–orbit coupling, a Hubbard U or long-range dispersion forces."}, "structure": {"origin_choice": 2, "cell": {"a": 3.638, "c": 5.346}, "sites": [["Zr", "2a", 0.75, 0.25, 0.75], ["O", "4d", 0.25, 0.25, 0.0623]], "relaxed_in": "revPBE", "starting_structure": "a calculated one from the Materials Project", "before_relaxation": {"space_group": "P4_2/nmc", "origin_choice": 2, "cell": {"a": 3.6, "c": 5.225}, "sites": [["Zr", "2a", 0.75, 0.25, 0.75], ["O", "4d", 0.25, 0.25, 0.0518]]}}, "values": {"volume_Å3_per_atom": 11.8, "density_g_per_cm3": 5.78, "formation_energy_eV_per_atom": -3.203, "band_gap_eV": 4.05, "least_direct_gap_eV": 4.15, "magnetic_order": "none"}, "notes_on_the_results": {"notes": ["Relaxed ZrO₂: space group P4_2/nmc, 6 atoms in the primitive cell, 11.80 Å³ per atom, 5.78 g/cm³", "Neighbours: Zr has 8 O (4 at 2.08 and 4 at 2.47 Å). O has 4 Zr (2 at 2.08 and 2 at 2.47 Å, the nearest two 122° apart). The shortest Zr–Zr distance is 3.64 Å.", "Formation energy: −3.203 eV per atom, from hcp Zr (space group P6_3/mmc) and O₂ molecules.", "Magnetism: no moments survive from a start with parallel spins.", "Band gap (revPBE): 4.05 eV, indirect, from a point near k = (0.24, 0.24, 0) to Γ. The least direct gap is 4.15 eV, at Γ. Here k is in the reciprocal axes of the conventional cell."]}, "run_times": {"this_calculation": ["revPBE single point, 2 runs (6 atoms): 2 s (150 k-points, spin-polarised) and 2 s (490 k-points) on 4 vCPUs (AMD EPYC).", "revPBE relaxation (6 atoms, 150 k-points, 7 steps): 4 s on 4 vCPUs (AMD EPYC).", "revPBE single point with band energies, 2 runs (6 atoms, 150 k-points): 2 s (bands at 98 k-points) and 2 s (bands at 13 k-points) on 4 vCPUs.", "Together these used 48 vCPU-seconds."]}}